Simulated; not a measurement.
{"formula": "HfRhSb", "space_group": "F-43m", "property": "band gap under pressure", "method": {"name": "r²SCAN, from cells of slightly less and more volume with the shape and atoms relaxed, at 0 K", "program": "dft", "known_error": "In our tests of r²SCAN on nine mostly stiff crystals without moments, the gap's dE/d ln V was on average 1.0 eV from the measured one and its dE/dP 7 meV per GPa, though a soft crystal's error per GPa can be many times that."}, "notes": ["The slopes leave out spin–orbit coupling, which can change them.", "The remaining notes are on the crystal's structure and ground state.", "The gap in r²SCAN is typically 20 to 30% too narrow, by our tests."], "caution": "The crystal's structure or ground state is in some doubt; see the notes after the results.", "structure": {"cell": {"a": 6.265}, "sites": [["Hf", "4a", 0, 0, 0], ["Rh", "4c", 0.25, 0.25, 0.25], ["Sb", "4b", 0.5, 0.5, 0.5]], "relaxed_in": "r²SCAN", "starting_structure": "a calculated one from the Open Quantum Materials Database"}, "values": {"gap_slope_with_pressure_meV_per_GPa": 9.2, "gap_slope_with_log_volume_eV": -1.42, "least_direct_gap_slope_with_log_volume_eV": -6.13, "hydrostatic_bulk_modulus_GPa": 155}, "ground_state": {"method": "r²SCAN", "program": "dft", "energy_above_hull_meV_per_atom": 0, "band_gap_eV": 1.24, "band_gap_with_spin_orbit_eV": 1.21, "magnetic_order": "none"}, "notes_on_the_results": {"notes": ["With 2% less and more volume (steps of 0.02 in ln V), and the shape and atoms relaxed, the pressure changes by +3.24 and −2.96 GPa, which is a bulk modulus of 155 GPa.", "The r²SCAN gap changes by +28 meV when squeezed and by −28 meV when stretched, so dE/d ln V is −1.42 eV and dE/dP is 9.2 meV per GPa.", "The least direct gap changes by +121 meV when squeezed and by −124 meV when stretched, so its dE/d ln V is −6.13 eV and its dE/dP is 39.6 meV per GPa.", "The remaining notes are on the crystal's structure and ground state.", "Learned potentials relaxed some other structures of this formula and put them higher, and DFT didn't calculate them, so one may still be lower."]}, "run_times": {"this_property": ["r²SCAN relaxation in a fixed cell, 3 runs (3 atoms, 9×9×9 k-mesh, 1 step): 6 to 9 s each on 4 vCPUs (AMD EPYC), summing to 22 s.", "r²SCAN single point with band energies, 3 runs (3 atoms, 5×5×5 k-mesh, bands at 34 k-points): 6 s each on 4 vCPUs (AMD EPYC), summing to 18 s.", "Together these used 2.7 vCPU-minutes."]}}